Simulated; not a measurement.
{"formula": "Zn2SnO4", "space_group": "Imma", "property": "lattice thermal conductivity", "of": {"temperature_K": 600}, "method": {"name": "the phonons' Boltzmann equation with three-phonon, four-phonon and isotope scattering, and wave-like tunnelling between branches, on forces from r²SCAN", "program": "The DFT code, phono3py 4.13 and FourPhonon 1.3, with our own scripts for the force constants", "known_error": "In our test of r²SCAN near 300 K on 7 crystals with such strongly damped phonons, it was typically a factor of 1.4 from the measured value, and mostly too low."}, "notes": ["The crystal is taken as perfectly ordered, and any mixing of its elements on one kind of site, as in a solid solution, would usually lower the conductivity, and greatly if their masses differ widely.", "The conductivity is a mean over directions, for the perfect lattice as it is at 0 K, whether or not that survives to this temperature.", "The force constants were fitted to the forces in 100 randomly displaced supercells, with Born charges found by perturbation theory with r²SCAN.", "The strongest bonds set the cubic forces' share, which says little of a loosely held atom.", "The carriers' medians are weighted by the heat that each mode carries, and that of the free path needn't be the product of the other two. These medians follow whichever modes still carry the heat, so more scattering can raise them.", "Branches are counted from the lowest at each wavevector.", "The phonons' mesh has 630 wavevectors, and a listed mode's share of the heat is that of all its equivalent wavevectors together. The modes nearest Γ also stand for the longer waves that the mesh misses, so their shares, and those of the lowest frequencies, depend on the mesh.", "Tunnelling between branches is in the conductivity, and is left out of the shares of the heat and of the medians. Tunnelling isn't calculated again for any figure in grains, with one isotope or without four-phonon scattering.", "The grains' walls are taken to scatter every phonon.", "Wavevectors q are in the reciprocal axes of the conventional cell.", "The values leave out spin–orbit coupling.", "The remaining notes are on the crystal's structure and ground state.", "The gap of an oxide of Zn, Cd, In or tetravalent Sn in r²SCAN is often half the real one."], "caution": "Some of these results are doubtful; see the notes after them.", "values": {"conductivity_W_per_m_K": 6.0, "conductivity_by_axis_W_per_m_K": {"a": 5.6, "b": 7.0, "c": 5.4}, "isotopically_pure_conductivity_W_per_m_K": 6.0, "conductivity_in_100_nm_grains_W_per_m_K": 3.9, "lattice_thermal_diffusivity_mm2_per_s": 1.8, "isochoric_heat_capacity_MJ_per_m3_K": 3.35, "heat_carriers": {"median_free_path_nm": 56, "median_speed_km_per_s": 3.3, "median_lifetime_ps": 13, "percent_of_heat_capacity_that_carries_half_the_heat": 0.4}, "frequency_below_which_heat_is_carried_cm-1": {"50%": 57, "90%": 164}, "percent_of_heat_by_frequency_cm-1": {"0 to 50": 41, "50 to 100": 39, "100 to 150": 9, "150 to 200": 3, "200 to 250": 2, "250 to 300": 1, "over 300": 4}, "percent_of_heat_by_branch": {"1": 25, "2": 35, "3": 20, "4": 3, "5": 2, "6": 3, "7 to 42": 12}, "modes_that_carry_the_most_heat": [{"branch": 3, "at": "q = (1/9, 0, 0)", "equivalent_wavevectors": 2, "frequency_cm-1": 37, "speed_km_per_s": 5.9, "lifetime_ps": 48, "percent_of_heat": 3.7}, {"branch": 2, "at": "q = (1/9, 1/7, 1/5)", "equivalent_wavevectors": 8, "frequency_cm-1": 45, "speed_km_per_s": 3.5, "lifetime_ps": 32, "percent_of_heat": 3.5}, {"branch": 3, "at": "q = (0, 1/7, 0)", "equivalent_wavevectors": 2, "frequency_cm-1": 53, "speed_km_per_s": 6.8, "lifetime_ps": 24, "percent_of_heat": 3.3}, {"branch": 1, "at": "q = (1/9, 1/7, 0)", "equivalent_wavevectors": 4, "frequency_cm-1": 35, "speed_km_per_s": 3.6, "lifetime_ps": 52, "percent_of_heat": 3.2}, {"branch": 2, "at": "q = (1/9, 0, 0)", "equivalent_wavevectors": 2, "frequency_cm-1": 21, "speed_km_per_s": 3.4, "lifetime_ps": 120, "percent_of_heat": 3.1}, {"branch": 1, "at": "q = (0, 0, 1/5)", "equivalent_wavevectors": 2, "frequency_cm-1": 26, "speed_km_per_s": 3.3, "lifetime_ps": 78, "percent_of_heat": 2.6}, {"branch": 2, "at": "q = (1/9, 1/7, 0)", "equivalent_wavevectors": 4, "frequency_cm-1": 35, "speed_km_per_s": 3.5, "lifetime_ps": 44, "percent_of_heat": 2.5}, {"branch": 3, "at": "q = (1/9, 1/7, 0)", "equivalent_wavevectors": 4, "frequency_cm-1": 60, "speed_km_per_s": 6.2, "lifetime_ps": 13, "percent_of_heat": 2.4}], "heat_capacity_weighted_anharmonic_linewidth_percent_of_frequency": 4.8, "cubic_forces_at_classical_thermal_displacements_percent_of_harmonic": 23, "four_phonon_percent_of_heat_carrying_phonons_scattering": 13, "tunnelling_percent_of_conductivity": 10}, "structure": {"cell": {"a": 5.996, "b": 6.236, "c": 8.672}, "sites": [["Zn", "4c", 0.25, 0.25, 0.25], ["Zn", "4e", 0, 0.25, 0.641], ["Sn", "4a", 0, 0, 0], ["O", "8h", 0, 0.0168, 0.2348], ["O", "8i", 0.2332, 0.25, 0.0008]], "relaxed_in": "r²SCAN", "starting_structure": "a calculated one from the Materials Project"}, "ground_state": {"method": "r²SCAN", "program": "dft", "energy_above_hull_meV_per_atom": 19, "magnetic_order": "none"}, "notes_on_the_results": {"notes": ["The conductivity would be 14% higher without four-phonon scattering, and unchanged in the relaxation-time approximation.", "Our own correction for the longest sound waves, which phono3py's mesh samples poorly, gives 15% of the conductivity.", "At 600 K its phonons are strongly damped. Heat then also shifts their frequencies, which is left out, and can change the value by a third or more.", "A separate calculation of its harmonic spectrum, by frozen waves, found no imaginary mode at its own wavevectors.", "The remaining notes are on the crystal's structure and ground state.", "Learned potentials relaxed some other structures of this formula and put them higher, and DFT didn't calculate them, so one may still be lower."]}, "run_times": {"this_property": ["Drawing of randomly displaced supercells: 2 s on 4 vCPUs (Intel Xeon).", "r²SCAN single point, 88 runs: from 8 s (56 atoms, 2×2×2 k-mesh) to 30 s (70 atoms, 3×3×3 k-mesh) on 16 vCPUs (AMD EPYC), summing to 17 min.", "r²SCAN single point, 16 runs (42 atoms, 12 k-points): 15 to 20 s each on 4 vCPUs (AMD EPYC), summing to 4.6 min.", "r²SCAN DFPT permittivity and Born charges with their ground state (14 atoms, 5×5×5 k-mesh, 5×5×5 k-mesh for the density and further k-points of its own for the field's response): 3.1 min on 4 vCPUs (Intel Xeon 6975P-C).", "phono3py and FourPhonon, phonon Boltzmann transport with three-phonon scattering and randomly sampled four-phonon processes, after a fit of force constants to given forces (14 atoms, 630 three-phonon q-points): 4.4 min on 16 vCPUs (AMD EPYC).", "Together these used 6.3 vCPU-hours."]}}